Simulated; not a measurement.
{"material": "amorphous Nb₀.₇Ga₀.₃O₂.₂ on 4H-SiC", "family": "amorphous insulators on GaN and silicon carbide", "design": {"channel": "4H-SiC", "host": "Nb", "guest": "Ga", "share": 0.3, "nitrogen": 0}, "what": "one periodic stack of amorphous Nb₀.₇Ga₀.₃O₂.₂ and 4H-SiC(0001), with two interfaces", "formula": "Ga9Nb21C120H24O78Si120", "method": "Quenched from the melt with the learned potential PET-MAD, and partly relaxed in r²SCAN with the channel's inner planes held. The barriers use this stack's line-up, HSE06 edges for the channel, and dielectric-dependent PBE0 edges for the vibrating glass. The channel is two mirrored halves, whose backs are capped with hydrogen and face each other across a gap.", "check_against_measurements": {"summary": "Barriers for holes were compared with 18 photoemission values from three groups, mostly of simple oxides on GaN. A change of insulator within one group's values was 0.63 eV off, against 1.03 eV for predicting no change, but among the metal oxides alone it was hardly better than predicting no change. Barriers for electrons failed the same check (1.6 eV off, no better than no change), and oxynitrides, the interface's own dipole and the other properties are unchecked.", "properties": {"barrier for holes": {"bar": "missed, with an error in a change of 0.63 eV, where 0.5 was allowed and predicting no change gives 1.03", "least_change_taken_as_resolved": "0.65 eV"}}, "failed": {"barrier for electrons": "an error in a change of 1.63 eV, against a bar of 0.50 and 1.60 for predicting no change"}}, "known_limit": "Against 12 measured cases on GaN and SiC, ten of this method's conduction edges were within about 0.8 eV, as often high as low. MgO's was about 3 eV too low, and that of an oxide of Al and Ti 1.5 eV too high. So a change in the barrier for electrons between insulators was no better than predicting none.", "caveats": ["By our own rule, a cell is partly crystallised if its cations' strongest Bragg peak is over half a perfect crystal's. Glassy ones have 0.15 to 0.4 of it, and some lie between.", "The hybrid's gaps of these glasses can miss those of real films by about 2 eV either way. Silica's is 9.9 eV against a measured 8.9 (Afanas'ev and Stesmans, 2000), and MgO's barriers on GaN are 2.3 eV for holes and 0.1 for electrons, against a measured 1.2 and 2.8 (Supardan and colleagues, 2019)."], "quench_ps": 13.8, "partly_crystallised": false, "strongest_bragg_peak_of_the_cations": 0.279, "barriers_ev": {"electrons": -0.031, "holes": 2.562}, "r2scan_gap_at_one_k_point_ev": 1.87, "largest_force_left_ev_angstrom": 0.063, "structure_from_learned_potential": {"lattice_angstrom": [[9.228, 5.328, 0.0], [-9.228, 5.328, 0.0], [0.0, 0.0, 46.862]], "sites_fractional": [["Si", 0.0046, 0.5031, 0.5851], ["Si", 0.1658, 0.8378, 0.5858], ["Si", 0.9989, 0.0018, 0.5845], ["Si", 0.1691, 0.3364, 0.5846], ["Si", 0.3352, 0.6688, 0.5854], ["Si", 0.3323, 0.1689, 0.5847], ["Si", 0.4995, 0.5024, 0.584], ["Si", 0.6685, 0.8363, 0.584], ["Si", 0.502, 0.0053, 0.5851], ["Si", 0.671, 0.3419, 0.5858], ["Si", 0.8344, 0.6707, 0.5834], ["Si", 0.8284, 0.1671, 0.5863], ["C", 0.1695, 0.6711, 0.5721], ["C", 0.3342, 0.0033, 0.5719], ["C", 0.1664, 0.1686, 0.5713], ["C", 0.3338, 0.5028, 0.5707], ["C", 0.5008, 0.8363, 0.5719], ["C", 0.5007, 0.3354, 0.5719], ["C", 0.6658, 0.6684, 0.5707], ["C", 0.8332, 0.0033, 0.5715], ["C", 0.6669, 0.1727, 0.5717], ["C", 0.8379, 0.5043, 0.5715], ["C", 0.0001, 0.8365, 0.5707], ["C", 0.9994, 0.333, 0.5724], ["Si", 0.1672, 0.6676, 0.5316], ["Si", 0.3335, 0.0006, 0.5315], ["Si", 0.1665, 0.1669, 0.5311], ["Si", 0.3333, 0.5005, 0.5309], ["Si", 0.4998, 0.8336, 0.5314], ["Si", 0.5001, 0.3332, 0.5313], ["Si", 0.6663, 0.667, 0.5308], ["Si", 0.8333, 0.0007, 0.5312], ["Si", 0.6667, 0.168, 0.5315], ["Si", 0.8344, 0.5005, 0.5312], ["Si", 0.0001, 0.8338, 0.531], ["Si", 0.9995, 0.3328, 0.5316], ["C", 0.1667, 0.5, 0.5177], ["C", 0.3333, 0.8333, 0.5177], ["C", 0.1667, 1.0, 0.5177], ["C", 0.3333, 0.3333, 0.5177], ["C", 0.5, 0.6667, 0.5177], ["C", 0.5, 0.1667, 0.5177], ["C", 0.6667, 0.5, 0.5177], ["C", 0.8333, 0.8333, 0.5177], ["C", 0.6667, 1.0, 0.5177], ["C", 0.8333, 0.3333, 0.5177], ["C", 0.0, 0.6667, 0.5177], ["C", 0.0, 0.1667, 0.5177], ["Si", 0.1667, 0.5, 0.4773], ["Si", 0.3333, 0.8333, 0.4773], ["Si", 0.1667, 1.0, 0.4773], ["Si", 0.3333, 0.3333, 0.4773], ["Si", 0.5, 0.6667, 0.4773], ["Si", 0.5, 0.1667, 0.4773], ["Si", 0.6667, 0.5, 0.4773], ["Si", 0.8333, 0.8333, 0.4773], ["Si", 0.6667, 1.0, 0.4773], ["Si", 0.8333, 0.3333, 0.4773], ["Si", 0.0, 0.6667, 0.4773], ["Si", 0.0, 0.1667, 0.4773], ["C", 0.1667, 0.6667, 0.4639], ["C", 0.3333, 0.0, 0.4639], ["C", 0.1667, 0.1667, 0.4639], ["C", 0.3333, 0.5, 0.4639], ["C", 0.5, 0.8333, 0.4639], ["C", 0.5, 0.3333, 0.4639], ["C", 0.6667, 0.6667, 0.4639], ["C", 0.8333, 0.0, 0.4639], ["C", 0.6667, 0.1667, 0.4639], ["C", 0.8333, 0.5, 0.4639], ["C", 0.0, 0.8333, 0.4639], ["C", 0.0, 0.3333, 0.4639], ["Si", 0.1667, 0.6667, 0.4236], ["Si", 0.3333, 0.0, 0.4236], ["Si", 0.1667, 0.1667, 0.4236], ["Si", 0.3333, 0.5, 0.4236], ["Si", 0.5, 0.8333, 0.4236], ["Si", 0.5, 0.3333, 0.4236], ["Si", 0.6667, 0.6667, 0.4236], ["Si", 0.8333, 0.0, 0.4236], ["Si", 0.6667, 0.1667, 0.4236], ["Si", 0.8333, 0.5, 0.4236], ["Si", 0.0, 0.8333, 0.4236], ["Si", 0.0, 0.3333, 0.4236], ["C", 1.0, 0.5, 0.4103], ["C", 0.1667, 0.8333, 0.4103], ["C", 0.0, 0.0, 0.4103], ["C", 0.1667, 0.3333, 0.4103], ["C", 0.3333, 0.6667, 0.4103], ["C", 0.3333, 0.1667, 0.4103], ["C", 0.5, 0.5, 0.4103], ["C", 0.6667, 0.8333, 0.4103], ["C", 0.5, 1.0, 0.4103], ["C", 0.6667, 0.3333, 0.4103], ["C", 0.8333, 0.6667, 0.4103], ["C", 0.8333, 0.1667, 0.4103], ["Si", 1.0, 0.5, 0.3699], ["Si", 0.1667, 0.8333, 0.3699], ["Si", 0.0, 0.0, 0.3699], ["Si", 0.1667, 0.3333, 0.3699], ["Si", 0.3333, 0.6667, 0.3699], ["Si", 0.3333, 0.1667, 0.3699], ["Si", 0.5, 0.5, 0.3699], ["Si", 0.6667, 0.8333, 0.3699], ["Si", 0.5, 1.0, 0.3699], ["Si", 0.6667, 0.3333, 0.3699], ["Si", 0.8333, 0.6667, 0.3699], ["Si", 0.8333, 0.1667, 0.3699], ["C", 0.1667, 0.6667, 0.3564], ["C", 0.3333, 0.0, 0.3564], ["C", 0.1667, 0.1667, 0.3564], ["C", 0.3333, 0.5, 0.3564], ["C", 0.5, 0.8333, 0.3564], ["C", 0.5, 0.3333, 0.3564], ["C", 0.6667, 0.6667, 0.3564], ["C", 0.8333, 0.0, 0.3564], ["C", 0.6667, 0.1667, 0.3564], ["C", 0.8333, 0.5, 0.3564], ["C", 0.0, 0.8333, 0.3564], ["C", 0.0, 0.3333, 0.3564], ["H", 0.1667, 0.6667, 0.3336], ["H", 0.3333, 0.0, 0.3336], ["H", 0.1667, 0.1667, 0.3336], ["H", 0.3333, 0.5, 0.3336], ["H", 0.5, 0.8333, 0.3336], ["H", 0.5, 0.3333, 0.3336], ["H", 0.6667, 0.6667, 0.3336], ["H", 0.8333, 0.0, 0.3336], ["H", 0.6667, 0.1667, 0.3336], ["H", 0.8333, 0.5, 0.3336], ["H", 0.0, 0.8333, 0.3336], ["H", 0.0, 0.3333, 0.3336], ["Si", 0.0009, 0.5011, 0.0013], ["Si", 0.1639, 0.8371, 0.003], ["Si", 0.0034, 0.0056, 0.9987], ["Si", 0.169, 0.3368, 0.9988], ["Si", 0.3354, 0.676, 0.9988], ["Si", 0.3363, 0.172, 0.0003], ["Si", 0.5048, 0.5057, 0.9983], ["Si", 0.6705, 0.8434, 0.998], ["Si", 0.498, 0.0042, 0.001], ["Si", 0.6666, 0.3343, 0.9998], ["Si", 0.832, 0.6654, 0.9989], ["Si", 0.8347, 0.1699, 0.0006], ["C", 0.1674, 0.6699, 0.0137], ["C", 0.3326, 0.0038, 0.0144], ["C", 0.1693, 0.1708, 0.0133], ["C", 0.336, 0.507, 0.0112], ["C", 0.5019, 0.8383, 0.0127], ["C", 0.5019, 0.3381, 0.0133], ["C", 0.6684, 0.6733, 0.012], ["C", 0.8364, 0.0038, 0.013], ["C", 0.6661, 0.1684, 0.0135], ["C", 0.8335, 0.5003, 0.0134], ["C", 0.9965, 0.835, 0.013], ["C", 0.0024, 0.3358, 0.0134], ["Si", 0.167, 0.6669, 0.054], ["Si", 0.3334, 0.0011, 0.0543], ["Si", 0.167, 0.1674, 0.0535], ["Si", 0.3341, 0.5014, 0.0527], ["Si", 0.5006, 0.8339, 0.0534], ["Si", 0.5002, 0.3345, 0.0535], ["Si", 0.667, 0.6681, 0.0529], ["Si", 0.8339, 0.0002, 0.0533], ["Si", 0.6664, 0.1669, 0.0538], ["Si", 0.833, 0.4999, 0.0537], ["Si", 0.9986, 0.8336, 0.0536], ["Si", 0.0005, 0.3333, 0.0537], ["C", 0.1667, 0.5, 0.067], ["C", 0.3333, 0.8333, 0.067], ["C", 0.1667, 1.0, 0.067], ["C", 0.3333, 0.3333, 0.067], ["C", 0.5, 0.6667, 0.067], ["C", 0.5, 0.1667, 0.067], ["C", 0.6667, 0.5, 0.067], ["C", 0.8333, 0.8333, 0.067], ["C", 0.6667, 1.0, 0.067], ["C", 0.8333, 0.3333, 0.067], ["C", 0.0, 0.6667, 0.067], ["C", 0.0, 0.1667, 0.067], ["Si", 0.1667, 0.5, 0.1075], ["Si", 0.3333, 0.8333, 0.1075], ["Si", 0.1667, 1.0, 0.1075], ["Si", 0.3333, 0.3333, 0.1075], ["Si", 0.5, 0.6667, 0.1075], ["Si", 0.5, 0.1667, 0.1075], ["Si", 0.6667, 0.5, 0.1075], ["Si", 0.8333, 0.8333, 0.1075], ["Si", 0.6667, 1.0, 0.1075], ["Si", 0.8333, 0.3333, 0.1075], ["Si", 0.0, 0.6667, 0.1075], ["Si", 0.0, 0.1667, 0.1075], ["C", 0.1667, 0.6667, 0.1209], ["C", 0.3333, 0.0, 0.1209], ["C", 0.1667, 0.1667, 0.1209], ["C", 0.3333, 0.5, 0.1209], ["C", 0.5, 0.8333, 0.1209], ["C", 0.5, 0.3333, 0.1209], ["C", 0.6667, 0.6667, 0.1209], ["C", 0.8333, 0.0, 0.1209], ["C", 0.6667, 0.1667, 0.1209], ["C", 0.8333, 0.5, 0.1209], ["C", 0.0, 0.8333, 0.1209], ["C", 0.0, 0.3333, 0.1209], ["Si", 0.1667, 0.6667, 0.1612], ["Si", 0.3333, 0.0, 0.1612], ["Si", 0.1667, 0.1667, 0.1612], ["Si", 0.3333, 0.5, 0.1612], ["Si", 0.5, 0.8333, 0.1612], ["Si", 0.5, 0.3333, 0.1612], ["Si", 0.6667, 0.6667, 0.1612], ["Si", 0.8333, 0.0, 0.1612], ["Si", 0.6667, 0.1667, 0.1612], ["Si", 0.8333, 0.5, 0.1612], ["Si", 0.0, 0.8333, 0.1612], ["Si", 0.0, 0.3333, 0.1612], ["C", 1.0, 0.5, 0.1745], ["C", 0.1667, 0.8333, 0.1745], ["C", 0.0, 0.0, 0.1745], ["C", 0.1667, 0.3333, 0.1745], ["C", 0.3333, 0.6667, 0.1745], ["C", 0.3333, 0.1667, 0.1745], ["C", 0.5, 0.5, 0.1745], ["C", 0.6667, 0.8333, 0.1745], ["C", 0.5, 1.0, 0.1745], ["C", 0.6667, 0.3333, 0.1745], ["C", 0.8333, 0.6667, 0.1745], ["C", 0.8333, 0.1667, 0.1745], ["Si", 1.0, 0.5, 0.2149], ["Si", 0.1667, 0.8333, 0.2149], ["Si", 0.0, 0.0, 0.2149], ["Si", 0.1667, 0.3333, 0.2149], ["Si", 0.3333, 0.6667, 0.2149], ["Si", 0.3333, 0.1667, 0.2149], ["Si", 0.5, 0.5, 0.2149], ["Si", 0.6667, 0.8333, 0.2149], ["Si", 0.5, 1.0, 0.2149], ["Si", 0.6667, 0.3333, 0.2149], ["Si", 0.8333, 0.6667, 0.2149], ["Si", 0.8333, 0.1667, 0.2149], ["C", 0.1667, 0.6667, 0.2284], ["C", 0.3333, 0.0, 0.2284], ["C", 0.1667, 0.1667, 0.2284], ["C", 0.3333, 0.5, 0.2284], ["C", 0.5, 0.8333, 0.2284], ["C", 0.5, 0.3333, 0.2284], ["C", 0.6667, 0.6667, 0.2284], ["C", 0.8333, 0.0, 0.2284], ["C", 0.6667, 0.1667, 0.2284], ["C", 0.8333, 0.5, 0.2284], ["C", 0.0, 0.8333, 0.2284], ["C", 0.0, 0.3333, 0.2284], ["H", 0.1667, 0.6667, 0.2512], ["H", 0.3333, 0.0, 0.2512], ["H", 0.1667, 0.1667, 0.2512], ["H", 0.3333, 0.5, 0.2512], ["H", 0.5, 0.8333, 0.2512], ["H", 0.5, 0.3333, 0.2512], ["H", 0.6667, 0.6667, 0.2512], ["H", 0.8333, 0.0, 0.2512], ["H", 0.6667, 0.1667, 0.2512], ["H", 0.8333, 0.5, 0.2512], ["H", 0.0, 0.8333, 0.2512], ["H", 0.0, 0.3333, 0.2512], ["O", 0.5237, 0.9104, 0.762], ["O", 0.0122, 0.5009, 0.9661], ["Nb", 0.299, 0.8495, 0.9425], ["Nb", 0.6671, 0.513, 0.9364], ["Ga", 0.1573, 0.9943, 0.6426], ["Ga", 0.6182, 0.8948, 0.867], ["O", 0.0184, 0.0177, 0.9639], ["Ga", 0.8309, 0.8641, 0.646], ["O", 0.9872, 0.1364, 0.7197], ["O", 0.5443, 0.1655, 0.7362], ["O", 0.2155, 0.86, 0.8653], ["Nb", 0.1505, 0.5056, 0.6494], ["O", 0.7357, 0.8221, 0.8516], ["O", 0.212, 0.1138, 0.8472], ["O", 0.7084, 0.8974, 0.9011], ["O", 0.803, 0.1541, 0.6205], ["O", 0.1746, 0.1818, 0.666], ["O", 0.8252, 0.1958, 0.7573], ["O", 0.4515, 0.5984, 0.751], ["O", 0.4659, 0.1538, 0.8648], ["Nb", 0.719, 0.528, 0.6482], ["O", 0.525, 0.5095, 0.9636], ["O", 0.1738, 0.4115, 0.7427], ["O", 0.0659, 0.626, 0.8292], ["O", 0.5315, 0.8511, 0.6637], ["O", 0.0318, 0.2376, 0.7979], ["O", 0.339, 0.657, 0.6206], ["O", 0.9476, 0.1184, 0.861], ["O", 0.8165, 0.369, 0.8571], ["O", 0.3157, 0.1726, 0.6202], ["Ga", 0.6093, 0.4934, 0.8], ["O", 0.6694, 0.0669, 0.8501], ["O", 0.0349, 0.3421, 0.6702], ["Ga", 0.5169, 0.179, 0.9388], ["O", 0.8236, 0.6424, 0.9646], ["O", 0.0256, 0.5028, 0.6198], ["Ga", 0.8296, 0.8083, 0.8873], ["O", 0.817, 0.6472, 0.8042], ["O", 0.4959, 0.5001, 0.6192], ["O", 0.6688, 0.6749, 0.6605], ["O", 0.1609, 0.7122, 0.9166], ["O", 0.3325, 0.6805, 0.8003], ["O", 0.1816, 0.3425, 0.8546], ["Nb", 0.3339, 0.3346, 0.6477], ["O", 0.3387, 0.1719, 0.9647], ["Nb", 0.5483, 0.261, 0.7003], ["O", 0.5005, 0.387, 0.7709], ["O", 0.885, 0.587, 0.6664], ["O", 0.8264, 0.1669, 0.9661], ["O", 0.8721, 0.6771, 0.864], ["O", 0.1615, 0.8502, 0.6198], ["O", 0.4285, 0.7808, 0.858], ["O", 0.3514, 0.9342, 0.8148], ["O", 0.2009, 0.2076, 0.7618], ["O", 0.5441, 0.3387, 0.9181], ["Nb", 0.6289, 0.1118, 0.7652], ["O", 0.1722, 0.3303, 0.9641], ["O", 0.8222, 0.6727, 0.6181], ["Nb", 0.7949, 0.8137, 0.8138], ["O", 0.5655, 0.6359, 0.8068], ["O", 0.3394, 0.0146, 0.9181], ["Nb", 0.0149, 0.5232, 0.9268], ["O", 0.3327, 0.7111, 0.9639], ["Nb", 0.0798, 0.2573, 0.8903], ["Nb", 0.2836, 0.7745, 0.8333], ["O", 0.1679, 0.6483, 0.6727], ["Ga", 0.5048, 0.6845, 0.6447], ["Nb", 0.6476, 0.0359, 0.6502], ["O", 0.6746, 0.8726, 0.9632], ["O", 0.7027, 0.4215, 0.7058], ["Nb", 0.0784, 0.1706, 0.8309], ["O", 0.9967, 0.9974, 0.6195], ["O", 0.843, 0.4949, 0.9172], ["Nb", 0.0868, 0.7772, 0.6835], ["O", 0.0698, 0.7703, 0.7197], ["O", 0.6146, 0.1776, 0.8007], ["O", 0.9832, 0.8737, 0.6662], ["O", 0.6301, 0.0984, 0.9213], ["O", 0.398, 0.3149, 0.7141], ["O", 0.2492, 0.9596, 0.674], ["O", 0.6579, 0.3275, 0.9649], ["Nb", 0.0328, 0.2352, 0.7542], ["O", 0.5139, 0.0121, 0.6198], ["Nb", 0.6239, 0.2101, 0.8436], ["Nb", 0.8717, 0.5508, 0.8394], ["O", 0.8228, 0.0191, 0.6655], ["Nb", 0.7459, 0.0311, 0.9345], ["Nb", 0.4963, 0.7309, 0.7798], ["O", 0.7078, 0.6539, 0.9102], ["Nb", 0.2255, 0.0188, 0.8801], ["O", 0.3418, 0.5058, 0.663], ["O", 0.4744, 0.0049, 0.9656], ["O", 0.6709, 0.8365, 0.6194], ["O", 0.6525, 0.4093, 0.8281], ["O", 0.5109, 0.3561, 0.6634], ["O", 0.9294, 0.1462, 0.9167], ["Ga", 0.1787, 0.1763, 0.9482], ["O", 0.9805, 0.9671, 0.8143], ["O", 0.189, 0.3495, 0.6197], ["O", 0.0788, 0.4261, 0.9027], ["O", 0.7158, 0.8825, 0.7874], ["Ga", 0.9959, 0.1583, 0.6809], ["O", 0.6876, 0.3759, 0.6202], ["O", 0.2112, 0.2125, 0.9089], ["Nb", 0.3566, 0.3784, 0.7471], ["O", 0.6169, 0.156, 0.6756], ["O", 0.0304, 0.9341, 0.8917], ["O", 0.1652, 0.8431, 0.9673]]}, "structure_after_r2scan": {"lattice_angstrom": [[9.228, 5.328, 0.0], [-9.228, 5.328, 0.0], [0.0, 0.0, 46.862]], "sites_fractional": [["Si", 0.0036, 0.4998, 0.585], ["Si", 0.1652, 0.8346, 0.5858], ["Si", 0.9987, 0.9989, 0.5845], ["Si", 0.1687, 0.333, 0.5847], ["Si", 0.3343, 0.6653, 0.5854], ["Si", 0.3324, 0.1661, 0.5845], ["Si", 0.4986, 0.4979, 0.5838], ["Si", 0.6669, 0.8332, 0.5838], ["Si", 0.5009, 0.0017, 0.5848], ["Si", 0.6699, 0.3383, 0.5852], ["Si", 0.8337, 0.6685, 0.5836], ["Si", 0.8282, 0.1639, 0.586], ["C", 0.1687, 0.6682, 0.5723], ["C", 0.3335, 0.0003, 0.572], ["C", 0.1662, 0.1659, 0.5715], ["C", 0.3334, 0.4998, 0.571], ["C", 0.4996, 0.8332, 0.5718], ["C", 0.5002, 0.3323, 0.5716], ["C", 0.6649, 0.6654, 0.5709], ["C", 0.8329, 0.0003, 0.5715], ["C", 0.6663, 0.1697, 0.5716], ["C", 0.8374, 0.5023, 0.5717], ["C", 0.9996, 0.8337, 0.5708], ["C", 0.9991, 0.3303, 0.5725], ["Si", 0.1671, 0.6671, 0.5316], ["Si", 0.3334, 0.0001, 0.5314], ["Si", 0.1663, 0.1664, 0.5311], ["Si", 0.3333, 0.5, 0.531], ["Si", 0.4995, 0.833, 0.5313], ["Si", 0.4999, 0.3326, 0.5311], ["Si", 0.6661, 0.6664, 0.5308], ["Si", 0.8333, 0.0002, 0.5312], ["Si", 0.6666, 0.1675, 0.5314], ["Si", 0.8344, 0.5003, 0.5312], ["Si", 0.9999, 0.8332, 0.531], ["Si", 0.9995, 0.3322, 0.5316], ["C", 0.1667, 0.5, 0.5177], ["C", 0.3333, 0.8333, 0.5177], ["C", 0.1667, 1.0, 0.5177], ["C", 0.3333, 0.3333, 0.5177], ["C", 0.5, 0.6667, 0.5177], ["C", 0.5, 0.1667, 0.5177], ["C", 0.6667, 0.5, 0.5177], ["C", 0.8333, 0.8333, 0.5177], ["C", 0.6667, 1.0, 0.5177], ["C", 0.8333, 0.3333, 0.5177], ["C", 0.0, 0.6667, 0.5177], ["C", 0.0, 0.1667, 0.5177], ["Si", 0.1667, 0.5, 0.4773], ["Si", 0.3333, 0.8333, 0.4773], ["Si", 0.1667, 1.0, 0.4773], ["Si", 0.3333, 0.3333, 0.4773], ["Si", 0.5, 0.6667, 0.4773], ["Si", 0.5, 0.1667, 0.4773], ["Si", 0.6667, 0.5, 0.4773], ["Si", 0.8333, 0.8333, 0.4773], ["Si", 0.6667, 1.0, 0.4773], ["Si", 0.8333, 0.3333, 0.4773], ["Si", 0.0, 0.6667, 0.4773], ["Si", 0.0, 0.1667, 0.4773], ["C", 0.1667, 0.6667, 0.4639], ["C", 0.3333, 0.0, 0.4639], ["C", 0.1667, 0.1667, 0.4639], ["C", 0.3333, 0.5, 0.4639], ["C", 0.5, 0.8333, 0.4639], ["C", 0.5, 0.3333, 0.4639], ["C", 0.6667, 0.6667, 0.4639], ["C", 0.8333, 0.0, 0.4639], ["C", 0.6667, 0.1667, 0.4639], ["C", 0.8333, 0.5, 0.4639], ["C", 0.0, 0.8333, 0.4639], ["C", 0.0, 0.3333, 0.4639], ["Si", 0.1667, 0.6667, 0.4236], ["Si", 0.3333, 0.0, 0.4236], ["Si", 0.1667, 0.1667, 0.4236], ["Si", 0.3333, 0.5, 0.4236], ["Si", 0.5, 0.8333, 0.4236], ["Si", 0.5, 0.3333, 0.4236], ["Si", 0.6667, 0.6667, 0.4236], ["Si", 0.8333, 0.0, 0.4236], ["Si", 0.6667, 0.1667, 0.4236], ["Si", 0.8333, 0.5, 0.4236], ["Si", 0.0, 0.8333, 0.4236], ["Si", 0.0, 0.3333, 0.4236], ["C", 1.0, 0.5, 0.4103], ["C", 0.1667, 0.8333, 0.4103], ["C", 0.0, 0.0, 0.4103], ["C", 0.1667, 0.3333, 0.4103], ["C", 0.3333, 0.6667, 0.4103], ["C", 0.3333, 0.1667, 0.4103], ["C", 0.5, 0.5, 0.4103], ["C", 0.6667, 0.8333, 0.4103], ["C", 0.5, 1.0, 0.4103], ["C", 0.6667, 0.3333, 0.4103], ["C", 0.8333, 0.6667, 0.4103], ["C", 0.8333, 0.1667, 0.4103], ["Si", 1.0, 0.5, 0.3699], ["Si", 0.1667, 0.8333, 0.3699], ["Si", 0.0, 0.0, 0.3699], ["Si", 0.1667, 0.3333, 0.3699], ["Si", 0.3333, 0.6667, 0.3699], ["Si", 0.3333, 0.1667, 0.3699], ["Si", 0.5, 0.5, 0.3699], ["Si", 0.6667, 0.8333, 0.3699], ["Si", 0.5, 1.0, 0.3699], ["Si", 0.6667, 0.3333, 0.3699], ["Si", 0.8333, 0.6667, 0.3699], ["Si", 0.8333, 0.1667, 0.3699], ["C", 0.1667, 0.6667, 0.3564], ["C", 0.3333, 0.0, 0.3564], ["C", 0.1667, 0.1667, 0.3564], ["C", 0.3333, 0.5, 0.3564], ["C", 0.5, 0.8333, 0.3564], ["C", 0.5, 0.3333, 0.3564], ["C", 0.6667, 0.6667, 0.3564], ["C", 0.8333, 0.0, 0.3564], ["C", 0.6667, 0.1667, 0.3564], ["C", 0.8333, 0.5, 0.3564], ["C", 0.0, 0.8333, 0.3564], ["C", 0.0, 0.3333, 0.3564], ["H", 0.1667, 0.6667, 0.3336], ["H", 0.3333, 0.0, 0.3336], ["H", 0.1667, 0.1667, 0.3336], ["H", 0.3333, 0.5, 0.3336], ["H", 0.5, 0.8333, 0.3336], ["H", 0.5, 0.3333, 0.3336], ["H", 0.6667, 0.6667, 0.3336], ["H", 0.8333, 0.0, 0.3336], ["H", 0.6667, 0.1667, 0.3336], ["H", 0.8333, 0.5, 0.3336], ["H", 0.0, 0.8333, 0.3336], ["H", 0.0, 0.3333, 0.3336], ["Si", 0.9997, 0.497, 0.0015], ["Si", 0.1625, 0.8327, 0.0032], ["Si", 0.0013, 0.0009, 0.9991], ["Si", 0.1669, 0.3319, 0.9988], ["Si", 0.3342, 0.6706, 0.9998], ["Si", 0.3342, 0.1671, 0.0004], ["Si", 0.5027, 0.5005, 0.9985], ["Si", 0.6688, 0.8379, 0.9988], ["Si", 0.4959, 0.9992, 0.0013], ["Si", 0.6653, 0.3298, 0.0002], ["Si", 0.8301, 0.6602, 0.999], ["Si", 0.8326, 0.1649, 0.0002], ["C", 0.1661, 0.666, 0.0139], ["C", 0.3311, 0.9998, 0.0145], ["C", 0.1677, 0.1668, 0.0134], ["C", 0.3344, 0.5019, 0.0113], ["C", 0.5008, 0.8344, 0.0131], ["C", 0.5005, 0.3339, 0.0133], ["C", 0.6668, 0.6686, 0.0122], ["C", 0.8349, 1.0, 0.0132], ["C", 0.6648, 0.1641, 0.0135], ["C", 0.8326, 0.4965, 0.0135], ["C", 0.995, 0.8307, 0.013], ["C", 0.0004, 0.3313, 0.0133], ["Si", 0.1667, 0.6662, 0.0541], ["Si", 0.333, 0.0004, 0.0544], ["Si", 0.1667, 0.1667, 0.0535], ["Si", 0.3338, 0.5004, 0.0529], ["Si", 0.5004, 0.8334, 0.0536], ["Si", 0.4999, 0.3336, 0.0535], ["Si", 0.6667, 0.6673, 0.053], ["Si", 0.8337, 0.9997, 0.0534], ["Si", 0.6663, 0.1661, 0.0538], ["Si", 0.8328, 0.4991, 0.0537], ["Si", 0.9982, 0.8328, 0.0536], ["Si", 0.0, 0.3324, 0.0536], ["C", 0.1667, 0.5, 0.067], ["C", 0.3333, 0.8333, 0.067], ["C", 0.1667, 1.0, 0.067], ["C", 0.3333, 0.3333, 0.067], ["C", 0.5, 0.6667, 0.067], ["C", 0.5, 0.1667, 0.067], ["C", 0.6667, 0.5, 0.067], ["C", 0.8333, 0.8333, 0.067], ["C", 0.6667, 1.0, 0.067], ["C", 0.8333, 0.3333, 0.067], ["C", 0.0, 0.6667, 0.067], ["C", 0.0, 0.1667, 0.067], ["Si", 0.1667, 0.5, 0.1075], ["Si", 0.3333, 0.8333, 0.1075], ["Si", 0.1667, 1.0, 0.1075], ["Si", 0.3333, 0.3333, 0.1075], ["Si", 0.5, 0.6667, 0.1075], ["Si", 0.5, 0.1667, 0.1075], ["Si", 0.6667, 0.5, 0.1075], ["Si", 0.8333, 0.8333, 0.1075], ["Si", 0.6667, 1.0, 0.1075], ["Si", 0.8333, 0.3333, 0.1075], ["Si", 0.0, 0.6667, 0.1075], ["Si", 0.0, 0.1667, 0.1075], ["C", 0.1667, 0.6667, 0.1209], ["C", 0.3333, 0.0, 0.1209], ["C", 0.1667, 0.1667, 0.1209], ["C", 0.3333, 0.5, 0.1209], ["C", 0.5, 0.8333, 0.1209], ["C", 0.5, 0.3333, 0.1209], ["C", 0.6667, 0.6667, 0.1209], ["C", 0.8333, 0.0, 0.1209], ["C", 0.6667, 0.1667, 0.1209], ["C", 0.8333, 0.5, 0.1209], ["C", 0.0, 0.8333, 0.1209], ["C", 0.0, 0.3333, 0.1209], ["Si", 0.1667, 0.6667, 0.1612], ["Si", 0.3333, 0.0, 0.1612], ["Si", 0.1667, 0.1667, 0.1612], ["Si", 0.3333, 0.5, 0.1612], ["Si", 0.5, 0.8333, 0.1612], ["Si", 0.5, 0.3333, 0.1612], ["Si", 0.6667, 0.6667, 0.1612], ["Si", 0.8333, 0.0, 0.1612], ["Si", 0.6667, 0.1667, 0.1612], ["Si", 0.8333, 0.5, 0.1612], ["Si", 0.0, 0.8333, 0.1612], ["Si", 0.0, 0.3333, 0.1612], ["C", 1.0, 0.5, 0.1745], ["C", 0.1667, 0.8333, 0.1745], ["C", 0.0, 0.0, 0.1745], ["C", 0.1667, 0.3333, 0.1745], ["C", 0.3333, 0.6667, 0.1745], ["C", 0.3333, 0.1667, 0.1745], ["C", 0.5, 0.5, 0.1745], ["C", 0.6667, 0.8333, 0.1745], ["C", 0.5, 1.0, 0.1745], ["C", 0.6667, 0.3333, 0.1745], ["C", 0.8333, 0.6667, 0.1745], ["C", 0.8333, 0.1667, 0.1745], ["Si", 1.0, 0.5, 0.2149], ["Si", 0.1667, 0.8333, 0.2149], ["Si", 0.0, 0.0, 0.2149], ["Si", 0.1667, 0.3333, 0.2149], ["Si", 0.3333, 0.6667, 0.2149], ["Si", 0.3333, 0.1667, 0.2149], ["Si", 0.5, 0.5, 0.2149], ["Si", 0.6667, 0.8333, 0.2149], ["Si", 0.5, 1.0, 0.2149], ["Si", 0.6667, 0.3333, 0.2149], ["Si", 0.8333, 0.6667, 0.2149], ["Si", 0.8333, 0.1667, 0.2149], ["C", 0.1667, 0.6667, 0.2284], ["C", 0.3333, 0.0, 0.2284], ["C", 0.1667, 0.1667, 0.2284], ["C", 0.3333, 0.5, 0.2284], ["C", 0.5, 0.8333, 0.2284], ["C", 0.5, 0.3333, 0.2284], ["C", 0.6667, 0.6667, 0.2284], ["C", 0.8333, 0.0, 0.2284], ["C", 0.6667, 0.1667, 0.2284], ["C", 0.8333, 0.5, 0.2284], ["C", 0.0, 0.8333, 0.2284], ["C", 0.0, 0.3333, 0.2284], ["H", 0.1667, 0.6667, 0.2512], ["H", 0.3333, 0.0, 0.2512], ["H", 0.1667, 0.1667, 0.2512], ["H", 0.3333, 0.5, 0.2512], ["H", 0.5, 0.8333, 0.2512], ["H", 0.5, 0.3333, 0.2512], ["H", 0.6667, 0.6667, 0.2512], ["H", 0.8333, 0.0, 0.2512], ["H", 0.6667, 0.1667, 0.2512], ["H", 0.8333, 0.5, 0.2512], ["H", 0.0, 0.8333, 0.2512], ["H", 0.0, 0.3333, 0.2512], ["O", 0.5144, 0.861, 0.7655], ["O", 0.0123, 0.4942, 0.9664], ["Nb", 0.2936, 0.8313, 0.9433], ["Nb", 0.6612, 0.4954, 0.9378], ["Ga", 0.1537, 0.9843, 0.6429], ["Ga", 0.6106, 0.8531, 0.8682], ["O", 0.0141, 0.0102, 0.9643], ["Ga", 0.8279, 0.8502, 0.6444], ["O", 0.9798, 0.1178, 0.7172], ["O", 0.5347, 0.1184, 0.7359], ["O", 0.2078, 0.8173, 0.8661], ["Nb", 0.1471, 0.4934, 0.6486], ["O", 0.727, 0.7789, 0.8534], ["O", 0.2113, 0.0768, 0.8474], ["O", 0.7068, 0.8765, 0.9023], ["O", 0.8032, 0.149, 0.6203], ["O", 0.1771, 0.1722, 0.6656], ["O", 0.8084, 0.139, 0.759], ["O", 0.4463, 0.5459, 0.7541], ["O", 0.4576, 0.1043, 0.8657], ["Nb", 0.7081, 0.5171, 0.6476], ["O", 0.5203, 0.4996, 0.9636], ["O", 0.167, 0.3672, 0.7477], ["O", 0.0575, 0.5771, 0.8312], ["O", 0.5277, 0.8447, 0.6639], ["O", 0.019, 0.1791, 0.7982], ["O", 0.3366, 0.6502, 0.6208], ["O", 0.9427, 0.0781, 0.8623], ["O", 0.8069, 0.32, 0.8581], ["O", 0.3206, 0.1701, 0.6202], ["Ga", 0.5908, 0.4388, 0.8031], ["O", 0.6599, 0.0182, 0.8487], ["O", 0.0333, 0.3289, 0.6694], ["Ga", 0.5151, 0.1621, 0.9393], ["O", 0.8176, 0.6316, 0.9648], ["O", 0.0222, 0.4958, 0.6199], ["Ga", 0.8304, 0.7789, 0.8877], ["O", 0.805, 0.5905, 0.8055], ["O", 0.4947, 0.4888, 0.6193], ["O", 0.6612, 0.6664, 0.6602], ["O", 0.1561, 0.6893, 0.9182], ["O", 0.3269, 0.629, 0.8029], ["O", 0.1739, 0.3041, 0.8532], ["Nb", 0.338, 0.3272, 0.6476], ["O", 0.3343, 0.1629, 0.9649], ["Nb", 0.5506, 0.2357, 0.702], ["O", 0.4655, 0.3225, 0.7767], ["O", 0.8663, 0.57, 0.6681], ["O", 0.8232, 0.1572, 0.9656], ["O", 0.8651, 0.637, 0.8639], ["O", 0.1606, 0.8446, 0.6199], ["O", 0.4192, 0.736, 0.8602], ["O", 0.3437, 0.8831, 0.8159], ["O", 0.1751, 0.1418, 0.759], ["O", 0.5395, 0.3205, 0.919], ["Nb", 0.6134, 0.0631, 0.7658], ["O", 0.1698, 0.3232, 0.9641], ["O", 0.8211, 0.6722, 0.6186], ["Nb", 0.7884, 0.7599, 0.8159], ["O", 0.5559, 0.5858, 0.8103], ["O", 0.3353, 0.9936, 0.918], ["Nb", 0.0116, 0.4977, 0.9268], ["O", 0.333, 0.7011, 0.9646], ["Nb", 0.0748, 0.2328, 0.8896], ["Nb", 0.2747, 0.7249, 0.8349], ["O", 0.1591, 0.6331, 0.6723], ["Ga", 0.4998, 0.6793, 0.6451], ["Nb", 0.6475, 0.0263, 0.6489], ["O", 0.6718, 0.862, 0.9638], ["O", 0.7018, 0.3877, 0.7124], ["Nb", 0.0712, 0.1249, 0.8319], ["O", 0.9967, 0.992, 0.6196], ["O", 0.8414, 0.4756, 0.9182], ["Nb", 0.0777, 0.7613, 0.6833], ["O", 0.0595, 0.7514, 0.7195], ["O", 0.6034, 0.1365, 0.8008], ["O", 0.9777, 0.8632, 0.6663], ["O", 0.6278, 0.0825, 0.9215], ["O", 0.3943, 0.2793, 0.7166], ["O", 0.2409, 0.9451, 0.6749], ["O", 0.6564, 0.3191, 0.9652], ["Nb", 0.0184, 0.1845, 0.7542], ["O", 0.5118, 0.005, 0.6197], ["Nb", 0.615, 0.1629, 0.8439], ["Nb", 0.8626, 0.5038, 0.8407], ["O", 0.819, 0.0053, 0.6642], ["Nb", 0.7438, 0.015, 0.9347], ["Nb", 0.4902, 0.6805, 0.7822], ["O", 0.703, 0.6304, 0.9102], ["Nb", 0.2238, 0.9794, 0.8802], ["O", 0.3401, 0.4965, 0.6629], ["O", 0.4689, 0.995, 0.9659], ["O", 0.6666, 0.8322, 0.6194], ["O", 0.6396, 0.3612, 0.8313], ["O", 0.5138, 0.3505, 0.6659], ["O", 0.9275, 0.1292, 0.917], ["Ga", 0.175, 0.1674, 0.9486], ["O", 0.9715, 0.9139, 0.8178], ["O", 0.1881, 0.3431, 0.6199], ["O", 0.0749, 0.4043, 0.9009], ["O", 0.711, 0.8264, 0.7889], ["Ga", 0.994, 0.1441, 0.6783], ["O", 0.6851, 0.3705, 0.6199], ["O", 0.2037, 0.192, 0.9092], ["Nb", 0.3383, 0.3238, 0.7497], ["O", 0.6242, 0.149, 0.6749], ["O", 0.0291, 0.8993, 0.8923], ["O", 0.1624, 0.8338, 0.9674]]}, "definitions": "The barrier for holes is the channel's valence edge less the insulator's, and that for electrons is the insulator's conduction edge less the channel's. By our own rule, the glass's valence edge passes over one filled level for every 20 anions, which in oxides usually puts it 0.2 to 0.7 eV under the highest, and with nitrogen can put it further. Its conduction edge passes over up to as many empty levels that are spread over fewer than ten atoms.", "run_times": ["r²SCAN and HSE06 on the channel's crystal (8 atoms): 8 s on 16 vCPUs (Intel Xeon).", "melt, quench and vibrations of the glass with PET-MAD, 6 runs (96 atoms): 2,056 to 3,158 s each on 4 vCPUs (AMD EPYC).", "r²SCAN relaxation of the glass in the DFT code, 6 runs (96 atoms): 209 to 588 s each on 16 vCPUs (AMD EPYC, Intel Xeon).", "levels of the glass in the DFT code, once with HSE06 and twice with dielectric-dependent PBE0, 6 runs (96 atoms): 271 to 577 s each on 16 vCPUs (AMD EPYC, Intel Xeon).", "melt and quench of the insulator on the channel with PET-MAD, 10 runs (276 atoms): 643 to 1,804 s each on 16 vCPUs (AMD EPYC, Intel Xeon).", "r²SCAN relaxation of the stack in the DFT code, 10 runs (372 atoms): 258 to 443 s each on 16 vCPUs (AMD EPYC, Intel Xeon)."]}